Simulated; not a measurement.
{"formula": "AgGaSe2", "space_group": "I-42d", "property": "point defect", "of": {"defect": "Tm on Ag's site"}, "method": {"name": "HSE06 supercell at one k-point, with the atoms held where r²SCAN+rVV10 left them after a search in PBEsol, and corrected for its size, with the 4f electrons of Tm held in the core, as many as Tm³⁺ has", "program": "VASP 6.6.1, with our DFT code for the band gap and the permittivities, and pydefect 0.10.1 for the correction", "known_error": "This sort of defect wasn't checked systematically, but donors' levels deeper than 0.1 eV were 0.3 eV from measured ones on average, and anion vacancies' 0.5 eV; any level at which the 4f shell of Tm gains or loses an electron is missing, and so is any charge that needs one."}, "notes": ["Charges from +2 to 0 were calculated, in a supercell of 48 atoms whose images lie 10.9 Å apart. There, at one mean-value k-point, away from Γ, VASP relaxed twelve defect structures with PBEsol, and then, with r²SCAN+rVV10, the best at each charge that the defect held. A relaxation stops, often at its first step in the second functional, once it is predicted to gain under 4 meV more in the first or 8 meV in the second, and that gain is counted. One that runs out of steps may have up to 50 meV left. The size correction (after Kumagai and Oba) uses a static permittivity of 10.4.", "Only the nearest neighbours are listed, so longer bonds may be left out.", "A shallow level's depth isn't the hybrid's own, since the model takes its mass and permittivity from the study in r²SCAN.", "The remaining notes are on the crystal's structure and ground state.", "r²SCAN+rVV10 puts Cu's and Ag's filled d levels too high, so such a compound's gap is typically 0.6 to 1.1 eV too narrow, and can close."], "caution": "Some of these results are doubtful; see the notes after them.", "values": {"host_band_gap_eV": 1.44, "stable_charges": [2, 1, 0], "further_charges_may_be_stable": true, "transition_levels": [{"charges": "+2/+1", "above_valence_band_eV": 1.38, "below_conduction_band_eV": 0.06, "kind": "shallow donor"}, {"charges": "+1/0", "above_valence_band_eV": 1.42, "below_conduction_band_eV": 0.01, "kind": "shallow donor"}]}, "structure": {"cell": {"a": 5.989, "c": 10.916}, "sites": [["Ag", "4a", 0, 0, 0], ["Ga", "4b", 0, 0, 0.5], ["Se", "8d", 0.2813, 0.25, 0.125]], "relaxed_in": "r²SCAN+rVV10", "starting_structure": "a calculated one from the Open Quantum Materials Database"}, "ground_state": {"method": "r²SCAN+rVV10", "program": "our DFT code", "energy_above_hull_meV_per_atom": 0, "magnetic_order": "none"}, "notes_on_the_results": {"notes": ["VASP then ran HSE06 on two of the defect's structures and on the perfect cell, with the atoms held. Those are the states that were stable in r²SCAN or might become so, and the hybrid hasn't tested any other charge. The valence-band top is the perfect cell's highest level, moved by r²SCAN's step from its k-point to the true top, and the gap of 1.4 eV is HSE06's by our DFT code.", "As the Fermi level rises through the gap, the defect's charge goes from +2 to +1, then 0. (+2/+1) is shallow: no deeper state of its electron was found, and a hydrogen-like model with a calculated band mass of 0.12 free-electron masses binds it by roughly 0.058 eV. (+1/0) is shallow: no deeper state of its electron was found, and a hydrogen-like model with a calculated band mass of 0.12 free-electron masses binds it by roughly 0.015 eV. No negative state was found to be stable in the gap.", "Counting from the valence-band top, the study from r²SCAN+rVV10's energies, in the same gap, has (+2/+1) shallow, about 0.058 eV from the conduction-band bottom by a hydrogen-like model; (+1/0) shallow, about 0.015 eV from the conduction-band bottom by a hydrogen-like model.", "At a charge of +2, it has 4 Se at 2.71 Å, where Ag had 4 Se at 2.63 Å.", "The 4f electrons of Tm are held in the core, so any band edge, level or trapping that they would bring is left out. No run was made at a negative charge, since the search stops where PBEsol shows no level of the defect's own for more electrons, so such a state isn't ruled out.", "The remaining notes are on the crystal's structure and ground state.", "The crystal's relaxation began in space group Cc with 8 atoms in the primitive cell, and ended within 0.03 Å of the higher symmetry of space group I-42d.", "An estimate puts this formula's other structure higher. It rests on a stored DFT result in our DFT code's r²SCAN+rVV10."]}, "run_times": {"this_property": ["Our DFT code, r²SCAN single point, 2 runs (8 atoms): 10 s (60 k-points) and 26 s (200 k-points) on 4 vCPUs (AMD EPYC).", "Our DFT code, r²SCAN single point with band energies (8 atoms, 120 k-points, bands at 172 k-points): 15 s on 16 vCPUs (AMD EPYC).", "Our DFT code, r²SCAN single point with band energies, 2 runs (8 atoms): 17 s (5×5×5 k-mesh, bands at 4 k-points) and 19 s (120 k-points, bands at 5 k-points) on 4 vCPUs (AMD EPYC).", "Our DFT code, HSE06 single point with band energies (8 atoms, 75 k-points, bands at 3 k-points): 1.8 min on 16 vCPUs (AMD EPYC).", "Our DFT code, r²SCAN DFPT Γ-point phonons, permittivity and Born charges with their ground state (8 atoms, 120 k-points, further k-points of its own for the field's response): 1.8 min on 16 vCPUs (AMD EPYC).", "pydefect, finite-size charge corrections, 10 runs: 2 to 3 s each on 4 vCPUs, summing to 21 s.", "Its runs, timed or not, include those on the perfect crystal, and the semilocal search for the defect's structures."]}}